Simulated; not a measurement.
{"material": "amorphous Lu₂Zr₂O₇ on SiGe", "family": "amorphous insulators on silicon, germanium and other cubic channels", "design": {"channel": "SiGe", "host": "Lu", "guest": "Zr", "share": 0.5, "nitrogen": 0}, "what": "one periodic stack of amorphous Lu₂Zr₂O₇ and SiGe(001), with two interfaces", "formula": "Lu20Zr20Ge44O86Si44", "method": "A stack is periodic, with two abrupt interfaces on SiGe(001), and has no native oxide, interlayer, hydrogen or fixed charge. The insulator has just enough extra anions to take the electrons of the faces' cut bonds. The channel is an unstrained, ordered cell of eight atoms, and not a random alloy. The insulator was melted and quenched between the faces by the learned potential PET-MAD, with every mass set to 25 u, under restraints that keep the channel whole, its back bonds free of anions, the anions apart and the film unpolarised. Then r²SCAN relaxed it for up to about eight steps at one k-point, with the channel's inner planes held, and lined up the two sides by the potentials at their atoms. The insulator's edges are medians over 6 cells of the glass alone, which PET-MAD quenched and r²SCAN relaxed. They are from PBE0 with 1/ε∞ of exact exchange, in one snapshot of PET-MAD's zero-point and 300 K vibrations. The channel's edges are HSE06's at r²SCAN's lattice, with the valence edge raised as spin–orbit coupling raises r²SCAN's. The code is our DFT code, but for the channel's lattice and spin–orbit shift and the glass's ε∞, which are VASP's.", "check_against_measurements": {"summary": "This method failed its check, against internal photoemission from one group on 12 channels and photoemission from seven groups on silicon. Between channels, a change in the insulator's conduction edge over the channel's valence edge was 0.68 eV off (root mean square), where 0.5 was allowed and predicting no change gives 0.70. A change of insulator was 0.69 eV off for electrons, against 0.64, and 0.87 for holes, against 0.92. Without silica, both were about twice as far off as predicting no change. Against internal photoemission, the conduction edges of insulators other than silica lay 0.5 eV too low on silicon, on average, and 0.5 eV too high on germanium. Barriers for holes were 0.7 eV too high on average, and Al₂O₃'s and HfO₂'s on silicon 0.9 to 2.3 eV too high. Nine of the alloy channels weren't compared, SiGe among them. The channel's gap, which the barrier for electrons subtracts, is unchecked, as are the density, the permittivity and the bonds.", "properties": {}}, "caveats": ["The potential feels no long-range field, and it sets where the ions near the interface end up, and so the interface's dipole. Melting eight pairs again in r²SCAN moved their mean barriers by up to 0.7 eV, and the standard errors leave that out.", "A stack has a gap if r²SCAN gives it over 0.3 eV at its one k-point. The others are averaged in, and the mean is unsound if they are the majority.", "By our own rule, a cell is partly crystallised if its cations' strongest Bragg peak is over half a perfect crystal's. Glassy ones have 0.15 to 0.4 of it, and some lie between.", "The hybrid's gaps of these glasses can miss those of real films by about 2 eV either way. Silica's is 9.9 eV against a measured 8.9 (Afanas'ev and Stesmans, 2000)."], "this_stack": {"electron_barrier_ev": 2.197, "hole_barrier_ev": 2.771, "r2scan_gap_at_one_k_point_ev": 0.754}, "mean_of_all_stacks": {"electron_barrier_ev": 2.185, "hole_barrier_ev": 2.782, "percent_with_a_gap": 100.0}, "partly_crystallised": false, "strongest_bragg_peak_of_the_cations": 0.243, "mean_atom_of_the_channel_faces": {"bonds_to_insulator_anions": 2.062, "bonds_to_insulator_cations": 0.0, "bonds_along_the_face": 0.0, "share_with_under_four_bonds": 0.0}, "largest_force_left_ev_angstrom": 0.427, "quench_ps": 13.8, "structure_from_learned_potential": {"lattice_angstrom": [[11.106, 0.0, 0.0], [0.0, 11.106, 0.0], [0.0, 0.0, 29.635]], "sites_fractional": [["Si", 0.0222, 0.0208, 0.469], ["Ge", 0.2206, 0.2356, 0.4675], ["Si", 0.9837, 0.4715, 0.469], ["Ge", 0.2604, 0.7851, 0.469], ["Si", 0.4987, 0.9789, 0.4676], ["Ge", 0.757, 0.2796, 0.4658], ["Si", 0.4682, 0.5338, 0.4965], ["Ge", 0.7048, 0.7034, 0.4784], ["Si", 0.1098, 0.3681, 0.4184], ["Ge", 0.3885, 0.1308, 0.4253], ["Si", 0.1205, 0.8864, 0.4196], ["Ge", 0.3758, 0.6185, 0.4288], ["Si", 0.6072, 0.3985, 0.4242], ["Ge", 0.8749, 0.1246, 0.4239], ["Si", 0.6218, 0.8579, 0.4234], ["Ge", 0.8698, 0.6156, 0.4267], ["Si", 0.9951, 0.2427, 0.373], ["Ge", 0.2539, 0.0082, 0.3754], ["Si", 0.9985, 0.7479, 0.378], ["Ge", 0.2446, 0.4995, 0.3773], ["Si", 0.5092, 0.2564, 0.3767], ["Ge", 0.7446, 0.9956, 0.3773], ["Si", 0.4977, 0.7413, 0.3765], ["Ge", 0.745, 0.4984, 0.3749], ["Si", 0.1223, 0.125, 0.3279], ["Ge", 0.3778, 0.375, 0.3279], ["Si", 0.1223, 0.625, 0.3279], ["Ge", 0.3778, 0.875, 0.3279], ["Si", 0.6223, 0.125, 0.3279], ["Ge", 0.8778, 0.375, 0.3279], ["Si", 0.6223, 0.625, 0.3279], ["Ge", 0.8778, 0.875, 0.3279], ["Si", 0.0027, 0.0, 0.2811], ["Ge", 0.2472, 0.25, 0.2811], ["Si", 0.0027, 0.5, 0.2811], ["Ge", 0.2472, 0.75, 0.2811], ["Si", 0.5027, 0.0, 0.2811], ["Ge", 0.7472, 0.25, 0.2811], ["Si", 0.5027, 0.5, 0.2811], ["Ge", 0.7472, 0.75, 0.2811], ["Si", 0.1223, 0.375, 0.2342], ["Ge", 0.3778, 0.125, 0.2342], ["Si", 0.1223, 0.875, 0.2342], ["Ge", 0.3778, 0.625, 0.2342], ["Si", 0.6223, 0.375, 0.2342], ["Ge", 0.8778, 0.125, 0.2342], ["Si", 0.6223, 0.875, 0.2342], ["Ge", 0.8778, 0.625, 0.2342], ["Si", 0.0027, 0.25, 0.1874], ["Ge", 0.2472, 0.0, 0.1874], ["Si", 0.0027, 0.75, 0.1874], ["Ge", 0.2472, 0.5, 0.1874], ["Si", 0.5027, 0.25, 0.1874], ["Ge", 0.7472, 0.0, 0.1874], ["Si", 0.5027, 0.75, 0.1874], ["Ge", 0.7472, 0.5, 0.1874], ["Si", 0.1223, 0.125, 0.1405], ["Ge", 0.3778, 0.375, 0.1405], ["Si", 0.1223, 0.625, 0.1405], ["Ge", 0.3778, 0.875, 0.1405], ["Si", 0.6223, 0.125, 0.1405], ["Ge", 0.8778, 0.375, 0.1405], ["Si", 0.6223, 0.625, 0.1405], ["Ge", 0.8778, 0.875, 0.1405], ["Si", 0.0088, 0.9985, 0.0922], ["Ge", 0.2494, 0.2469, 0.0914], ["Si", 0.0038, 0.5006, 0.0919], ["Ge", 0.2493, 0.75, 0.0957], ["Si", 0.5076, 0.995, 0.0954], ["Ge", 0.753, 0.2453, 0.0934], ["Si", 0.5077, 0.4963, 0.0942], ["Ge", 0.7545, 0.7431, 0.0916], ["Si", 0.1228, 0.3742, 0.0449], ["Ge", 0.3938, 0.1233, 0.0481], ["Si", 0.1385, 0.8779, 0.046], ["Ge", 0.3837, 0.627, 0.0523], ["Si", 0.6269, 0.3711, 0.0469], ["Ge", 0.8903, 0.1265, 0.0454], ["Si", 0.6228, 0.8673, 0.0484], ["Ge", 0.8906, 0.629, 0.0398], ["Si", 0.9831, 0.2749, 0.9968], ["Ge", 0.2941, 0.9809, 0.9987], ["Si", 0.0538, 0.7343, 0.998], ["Ge", 0.2504, 0.5147, 0.0045], ["Si", 0.5378, 0.2194, 0.0013], ["Ge", 0.7424, 0.0057, 0.0053], ["Si", 0.487, 0.7564, 0.0023], ["Ge", 0.7631, 0.4793, 0.9974], ["O", 0.2175, 0.1712, 0.8698], ["O", 0.885, 0.3749, 0.4922], ["O", 0.4539, 0.5922, 0.8745], ["O", 0.4081, 0.1862, 0.5479], ["Zr", 0.1671, 0.5968, 0.5588], ["Lu", 0.0814, 0.8616, 0.5781], ["O", 0.1514, 0.7725, 0.7368], ["O", 0.9901, 0.5631, 0.9158], ["Zr", 0.8222, 0.3575, 0.5668], ["O", 0.4166, 0.3522, 0.8749], ["O", 0.4735, 0.8261, 0.5837], ["Zr", 0.2519, 0.7453, 0.6736], ["O", 0.2751, 0.7889, 0.8854], ["Zr", 0.0361, 0.209, 0.8827], ["O", 0.4281, 0.6503, 0.6771], ["O", 0.4765, 0.267, 0.9548], ["Zr", 0.9911, 0.509, 0.6869], ["Lu", 0.8836, 0.0584, 0.6295], ["Lu", 0.8276, 0.6948, 0.5952], ["Zr", 0.511, 0.9832, 0.8159], ["O", 0.1951, 0.7722, 0.5239], ["O", 0.5716, 0.1455, 0.8699], ["O", 0.1909, 0.572, 0.8391], ["O", 0.3905, 0.0044, 0.8703], ["O", 0.6084, 0.1871, 0.6961], ["O", 0.4194, 0.4467, 0.6164], ["O", 0.0349, 0.227, 0.9496], ["O", 0.8341, 0.5811, 0.8243], ["Zr", 0.1249, 0.6604, 0.8943], ["Lu", 0.4637, 0.6441, 0.602], ["O", 0.3698, 0.6214, 0.7759], ["O", 0.0688, 0.5318, 0.506], ["O", 0.2067, 0.0152, 0.5817], ["O", 0.8887, 0.1482, 0.8456], ["O", 0.2254, 0.1302, 0.7199], ["O", 0.4924, 0.3967, 0.5131], ["O", 0.1874, 0.44, 0.5928], ["Lu", 0.4978, 0.4714, 0.9276], ["O", 0.2593, 0.3575, 0.799], ["O", 0.3993, 0.3956, 0.7111], ["O", 0.3591, 0.8892, 0.6726], ["O", 0.8005, 0.5272, 0.5648], ["O", 0.1702, 0.5643, 0.6803], ["O", 0.3247, 0.479, 0.9552], ["Lu", 0.5448, 0.9068, 0.6438], ["O", 0.8756, 0.3677, 0.9851], ["Zr", 0.4083, 0.1823, 0.8966], ["Lu", 0.7366, 0.0501, 0.7271], ["Lu", 0.4651, 0.7706, 0.8983], ["O", 0.644, 0.4378, 0.7109], ["O", 0.0302, 0.0152, 0.8911], ["O", 0.5781, 0.8318, 0.847], ["O", 0.963, 0.9591, 0.5129], ["O", 0.1202, 0.1173, 0.4898], ["Zr", 0.0501, 0.1815, 0.7126], ["O", 0.9296, 0.4623, 0.7478], ["O", 0.8248, 0.9072, 0.8521], ["O", 0.3982, 0.8598, 0.9787], ["Zr", 0.9928, 0.8484, 0.7113], ["Zr", 0.2038, 0.9631, 0.8846], ["O", 0.8649, 0.8176, 0.7644], ["O", 0.8724, 0.4239, 0.6462], ["O", 0.3934, 0.8919, 0.7829], ["O", 0.8554, 0.1857, 0.6893], ["Lu", 0.777, 0.9537, 0.5367], ["O", 0.7045, 0.0292, 0.5979], ["O", 0.6369, 0.1195, 0.9867], ["Lu", 0.1273, 0.1985, 0.5783], ["Zr", 0.3601, 0.3572, 0.5604], ["Lu", 0.2725, 0.0566, 0.6545], ["Zr", 0.8365, 0.5148, 0.8867], ["O", 0.7335, 0.378, 0.8526], ["O", 0.4558, 0.0594, 0.6178], ["O", 0.7222, 0.2356, 0.5233], ["O", 0.8429, 0.9274, 0.6809], ["O", 0.6805, 0.0407, 0.7954], ["O", 0.9143, 0.6809, 0.683], ["O", 0.2119, 0.3068, 0.5217], ["Zr", 0.367, 0.4825, 0.8258], ["O", 0.0636, 0.2283, 0.7824], ["O", 0.7883, 0.7002, 0.8959], ["O", 0.101, 0.3493, 0.6902], ["O", 0.5725, 0.0132, 0.5144], ["O", 0.939, 0.2206, 0.5824], ["O", 0.7035, 0.4858, 0.9411], ["Lu", 0.7367, 0.4636, 0.7811], ["O", 0.6504, 0.6452, 0.7573], ["O", 0.443, 0.1584, 0.7847], ["O", 0.702, 0.269, 0.7718], ["O", 0.0696, 0.1055, 0.6486], ["Lu", 0.2534, 0.7776, 0.7967], ["O", 0.0248, 0.675, 0.5864], ["Zr", 0.7196, 0.2001, 0.835], ["O", 0.378, 0.9013, 0.4861], ["Lu", 0.0735, 0.4176, 0.7993], ["O", 0.796, 0.9353, 0.9567], ["O", 0.53, 0.6777, 0.9592], ["O", 0.5219, 0.4355, 0.7878], ["Lu", 0.7338, 0.7565, 0.704], ["O", 0.99, 0.0161, 0.7434], ["O", 0.6821, 0.3032, 0.609], ["Lu", 0.7463, 0.7551, 0.8202], ["Zr", 0.2693, 0.4099, 0.6592], ["O", 0.2705, 0.6912, 0.6081], ["O", 0.0361, 0.7998, 0.9496], ["O", 0.2716, 0.2474, 0.6254], ["Lu", 0.2454, 0.1544, 0.7912], ["O", 0.156, 0.6356, 0.9814], ["O", 0.1092, 0.8564, 0.654], ["O", 0.2725, 0.0495, 0.9454], ["O", 0.9916, 0.3749, 0.8612], ["Lu", 0.3827, 0.9759, 0.557], ["Zr", 0.5185, 0.2805, 0.7446], ["Lu", 0.5849, 0.1637, 0.5726], ["O", 0.7575, 0.7696, 0.5298], ["Lu", 0.9698, 0.9743, 0.8151], ["O", 0.6633, 0.7234, 0.6371], ["Zr", 0.8857, 0.8471, 0.9092], ["Zr", 0.4931, 0.5649, 0.7311], ["O", 0.897, 0.893, 0.5907], ["Zr", 0.735, 0.3199, 0.6729], ["O", 0.0428, 0.7873, 0.8605], ["O", 0.6205, 0.9083, 0.7111], ["O", 0.58, 0.6257, 0.5067], ["O", 0.1723, 0.9689, 0.8167], ["O", 0.3629, 0.564, 0.5362]]}, "structure_after_r2scan": {"lattice_angstrom": [[11.106, 0.0, 0.0], [0.0, 11.106, 0.0], [0.0, 0.0, 29.635]], "sites_fractional": [["Si", 0.0165, 0.0235, 0.4654], ["Ge", 0.2179, 0.2352, 0.4646], ["Si", 0.9832, 0.4748, 0.4672], ["Ge", 0.2541, 0.7941, 0.4665], ["Si", 0.4954, 0.9824, 0.4653], ["Ge", 0.753, 0.2887, 0.4651], ["Si", 0.4612, 0.5467, 0.4922], ["Ge", 0.7043, 0.7097, 0.4752], ["Si", 0.1086, 0.3696, 0.417], ["Ge", 0.3883, 0.136, 0.4243], ["Si", 0.1154, 0.8895, 0.4171], ["Ge", 0.3667, 0.6285, 0.4273], ["Si", 0.6054, 0.4039, 0.4221], ["Ge", 0.8684, 0.1318, 0.4237], ["Si", 0.6191, 0.861, 0.4217], ["Ge", 0.8681, 0.6189, 0.4258], ["Si", 0.9941, 0.2435, 0.3721], ["Ge", 0.2546, 0.0094, 0.3746], ["Si", 0.9972, 0.748, 0.3766], ["Ge", 0.2446, 0.5, 0.3763], ["Si", 0.5105, 0.2584, 0.3754], ["Ge", 0.745, 0.9966, 0.3764], ["Si", 0.4956, 0.7417, 0.3754], ["Ge", 0.7463, 0.4985, 0.3738], ["Si", 0.1223, 0.125, 0.3279], ["Ge", 0.3778, 0.375, 0.3279], ["Si", 0.1223, 0.625, 0.3279], ["Ge", 0.3778, 0.875, 0.3279], ["Si", 0.6223, 0.125, 0.3279], ["Ge", 0.8778, 0.375, 0.3279], ["Si", 0.6223, 0.625, 0.3279], ["Ge", 0.8778, 0.875, 0.3279], ["Si", 0.0027, 0.0, 0.2811], ["Ge", 0.2472, 0.25, 0.2811], ["Si", 0.0027, 0.5, 0.2811], ["Ge", 0.2472, 0.75, 0.2811], ["Si", 0.5027, 0.0, 0.2811], ["Ge", 0.7472, 0.25, 0.2811], ["Si", 0.5027, 0.5, 0.2811], ["Ge", 0.7472, 0.75, 0.2811], ["Si", 0.1223, 0.375, 0.2342], ["Ge", 0.3778, 0.125, 0.2342], ["Si", 0.1223, 0.875, 0.2342], ["Ge", 0.3778, 0.625, 0.2342], ["Si", 0.6223, 0.375, 0.2342], ["Ge", 0.8778, 0.125, 0.2342], ["Si", 0.6223, 0.875, 0.2342], ["Ge", 0.8778, 0.625, 0.2342], ["Si", 0.0027, 0.25, 0.1874], ["Ge", 0.2472, 0.0, 0.1874], ["Si", 0.0027, 0.75, 0.1874], ["Ge", 0.2472, 0.5, 0.1874], ["Si", 0.5027, 0.25, 0.1874], ["Ge", 0.7472, 0.0, 0.1874], ["Si", 0.5027, 0.75, 0.1874], ["Ge", 0.7472, 0.5, 0.1874], ["Si", 0.1223, 0.125, 0.1405], ["Ge", 0.3778, 0.375, 0.1405], ["Si", 0.1223, 0.625, 0.1405], ["Ge", 0.3778, 0.875, 0.1405], ["Si", 0.6223, 0.125, 0.1405], ["Ge", 0.8778, 0.375, 0.1405], ["Si", 0.6223, 0.625, 0.1405], ["Ge", 0.8778, 0.875, 0.1405], ["Si", 0.0043, 0.003, 0.0923], ["Ge", 0.2471, 0.2504, 0.0914], ["Si", 0.0015, 0.5014, 0.0934], ["Ge", 0.2489, 0.751, 0.0959], ["Si", 0.5063, 0.9961, 0.0937], ["Ge", 0.7502, 0.2461, 0.0929], ["Si", 0.5039, 0.4983, 0.0938], ["Ge", 0.7487, 0.748, 0.0915], ["Si", 0.1213, 0.382, 0.0446], ["Ge", 0.3861, 0.1237, 0.0473], ["Si", 0.1342, 0.8805, 0.0483], ["Ge", 0.3806, 0.6282, 0.0498], ["Si", 0.6215, 0.372, 0.0467], ["Ge", 0.8821, 0.1259, 0.0429], ["Si", 0.6231, 0.8724, 0.0437], ["Ge", 0.8798, 0.623, 0.0438], ["Si", 0.979, 0.2815, 0.9999], ["Ge", 0.2876, 0.9785, 0.9978], ["Si", 0.0278, 0.742, 0.0062], ["Ge", 0.2349, 0.5334, 1.0], ["Si", 0.5258, 0.2264, 0.0011], ["Ge", 0.7339, 0.0148, 0.996], ["Si", 0.4821, 0.759, 0.0003], ["Ge", 0.759, 0.477, 0.9972], ["O", 0.2097, 0.1831, 0.8701], ["O", 0.8831, 0.3806, 0.4908], ["O", 0.4639, 0.5885, 0.871], ["O", 0.4083, 0.1959, 0.5459], ["Zr", 0.1655, 0.6029, 0.5569], ["Lu", 0.076, 0.8691, 0.5746], ["O", 0.1463, 0.7792, 0.7347], ["O", 0.9959, 0.5706, 0.9125], ["Zr", 0.8204, 0.362, 0.5662], ["O", 0.4028, 0.3573, 0.876], ["O", 0.4641, 0.8346, 0.5819], ["Zr", 0.2434, 0.7484, 0.6715], ["O", 0.291, 0.7853, 0.872], ["Zr", 0.0341, 0.2176, 0.8895], ["O", 0.419, 0.6497, 0.6762], ["O", 0.4568, 0.2822, 0.9566], ["Zr", 0.9865, 0.51, 0.6857], ["Lu", 0.8775, 0.0623, 0.6276], ["Lu", 0.8268, 0.6993, 0.595], ["Zr", 0.5127, 0.9958, 0.816], ["O", 0.192, 0.7785, 0.5218], ["O", 0.558, 0.1542, 0.8691], ["O", 0.1866, 0.5591, 0.8406], ["O", 0.3762, 0.0178, 0.8646], ["O", 0.6101, 0.1893, 0.6952], ["O", 0.4162, 0.4493, 0.6124], ["O", 0.0466, 0.232, 0.9555], ["O", 0.8359, 0.5869, 0.8226], ["Zr", 0.1524, 0.6381, 0.9014], ["Lu", 0.4619, 0.6514, 0.6012], ["O", 0.3622, 0.6243, 0.7755], ["O", 0.072, 0.5346, 0.5031], ["O", 0.2003, 0.0243, 0.5798], ["O", 0.8741, 0.1662, 0.8538], ["O", 0.215, 0.1226, 0.7207], ["O", 0.477, 0.4047, 0.504], ["O", 0.1849, 0.4399, 0.5891], ["Lu", 0.489, 0.4792, 0.9279], ["O", 0.2541, 0.3543, 0.7955], ["O", 0.3969, 0.3977, 0.7079], ["O", 0.3538, 0.8906, 0.67], ["O", 0.8015, 0.5317, 0.5639], ["O", 0.1625, 0.5665, 0.677], ["O", 0.2903, 0.527, 0.9428], ["Lu", 0.54, 0.9147, 0.6417], ["O", 0.8731, 0.3696, 0.9811], ["Zr", 0.3924, 0.186, 0.8973], ["Lu", 0.7371, 0.0489, 0.7264], ["Lu", 0.4719, 0.7666, 0.893], ["O", 0.6399, 0.4405, 0.7092], ["O", 0.0259, 0.0272, 0.8912], ["O", 0.5837, 0.8423, 0.8442], ["O", 0.958, 0.9606, 0.5092], ["O", 0.1223, 0.1128, 0.4845], ["Zr", 0.0444, 0.1838, 0.7114], ["O", 0.9248, 0.4623, 0.747], ["O", 0.8711, 0.8907, 0.841], ["O", 0.3902, 0.8586, 0.9766], ["Zr", 0.9822, 0.8484, 0.7093], ["Zr", 0.1952, 0.9541, 0.884], ["O", 0.8523, 0.7972, 0.754], ["O", 0.8737, 0.4204, 0.6442], ["O", 0.3958, 0.9089, 0.7798], ["O", 0.852, 0.1876, 0.6882], ["Lu", 0.7722, 0.9571, 0.5343], ["O", 0.6982, 0.0323, 0.5962], ["O", 0.6236, 0.1305, 0.9823], ["Lu", 0.1241, 0.2094, 0.5791], ["Zr", 0.3575, 0.3659, 0.5551], ["Lu", 0.2639, 0.0567, 0.6536], ["Zr", 0.8343, 0.5295, 0.8864], ["O", 0.7265, 0.3933, 0.8527], ["O", 0.449, 0.0665, 0.6164], ["O", 0.716, 0.2455, 0.5224], ["O", 0.8366, 0.9268, 0.6766], ["O", 0.6875, 0.0484, 0.7968], ["O", 0.9039, 0.6781, 0.6742], ["O", 0.2079, 0.3049, 0.5191], ["Zr", 0.3599, 0.4801, 0.8246], ["O", 0.0537, 0.2164, 0.7842], ["O", 0.7905, 0.7126, 0.8937], ["O", 0.0985, 0.3506, 0.691], ["O", 0.5689, 0.0176, 0.5119], ["O", 0.9345, 0.2204, 0.5797], ["O", 0.6983, 0.4936, 0.941], ["Lu", 0.7321, 0.4711, 0.7802], ["O", 0.6417, 0.6459, 0.7554], ["O", 0.4428, 0.1621, 0.7817], ["O", 0.6964, 0.2775, 0.7727], ["O", 0.0635, 0.1094, 0.6481], ["Lu", 0.2614, 0.7905, 0.7935], ["O", 0.0219, 0.6822, 0.5818], ["Zr", 0.709, 0.2156, 0.8374], ["O", 0.3737, 0.9071, 0.4837], ["Lu", 0.0674, 0.4127, 0.8], ["O", 0.7743, 0.9692, 0.9415], ["O", 0.5212, 0.6768, 0.9572], ["O", 0.5133, 0.4373, 0.7859], ["Lu", 0.7231, 0.753, 0.7004], ["O", 0.9667, 0.0176, 0.7409], ["O", 0.6799, 0.308, 0.6081], ["Lu", 0.7528, 0.7618, 0.8167], ["Zr", 0.2681, 0.4141, 0.6565], ["O", 0.2664, 0.693, 0.6065], ["O", 0.9619, 0.8207, 0.9695], ["O", 0.265, 0.2492, 0.6277], ["Lu", 0.2474, 0.1516, 0.7915], ["O", 0.1342, 0.6571, 0.9821], ["O", 0.103, 0.8588, 0.6509], ["O", 0.2681, 0.0433, 0.9431], ["O", 0.9901, 0.377, 0.8627], ["Lu", 0.3762, 0.9852, 0.5547], ["Zr", 0.517, 0.2847, 0.7422], ["Lu", 0.582, 0.1696, 0.5727], ["O", 0.757, 0.7728, 0.5269], ["Lu", 0.9689, 0.0293, 0.8131], ["O", 0.6508, 0.7249, 0.6323], ["Zr", 0.8927, 0.8618, 0.9082], ["Zr", 0.4847, 0.5664, 0.7303], ["O", 0.8919, 0.8987, 0.5877], ["Zr", 0.7327, 0.3231, 0.672], ["O", 0.0777, 0.803, 0.8927], ["O", 0.6177, 0.9106, 0.709], ["O", 0.5802, 0.6294, 0.5018], ["O", 0.16, 0.9697, 0.816], ["O", 0.3622, 0.5753, 0.534]]}, "definitions": "The barrier for holes is the channel's valence edge less the insulator's, and that for electrons is the insulator's conduction edge less the channel's. By our own rule, the glass's valence edge passes over one filled level for every 20 anions, which in oxides usually puts it 0.2 to 0.7 eV under the highest, and with nitrogen can put it further. Its conduction edge passes over up to as many empty levels that are spread over fewer than ten atoms.", "run_times": ["r²SCAN and HSE06 on the channel's crystal in our DFT code (8 atoms): 40 s on 16 vCPUs (AMD EPYC).", "melt, quench and vibrations of the glass with PET-MAD, 6 runs (99 atoms): 1,345 to 3,132 s each on 4 vCPUs (AMD EPYC, Intel Xeon).", "r²SCAN relaxation of the glass in our DFT code, 6 runs (99 atoms): 239 to 642 s each on 16 vCPUs (AMD EPYC, Intel Xeon).", "levels of the glass in our DFT code, once with HSE06 and twice with dielectric-dependent PBE0, 6 runs (99 atoms): 578 to 1,385 s each on 16 vCPUs (AMD EPYC, Intel Xeon).", "melt and quench of the insulator on the channel with PET-MAD, 10 runs (214 atoms): 534 to 3,500 s each on 16 vCPUs (AMD EPYC, Intel Xeon).", "r²SCAN relaxation of the stack in our DFT code, 10 runs (214 atoms): 183 to 597 s each on 16 vCPUs (AMD EPYC, Intel Xeon)."]}